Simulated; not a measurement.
{"material": "amorphous Ta₀.₈Ti₀.₂O₂.₄ on GaN", "family": "amorphous insulators on GaN and silicon carbide", "design": {"channel": "GaN", "host": "Ta", "guest": "Ti", "share": 0.2, "nitrogen": 0}, "what": "one periodic stack of amorphous Ta₀.₈Ti₀.₂O₂.₄ and GaN(0001), with two interfaces", "formula": "Ga120Ta24Ti6H18N120O81", "method": "Quenched from the melt with the learned potential PET-MAD, and partly relaxed in r²SCAN with the channel's inner planes held. The barriers use this stack's line-up, HSE06 edges for the channel, and dielectric-dependent PBE0 edges for the vibrating glass. The channel is two mirrored halves, whose backs are capped with hydrogen and face each other across a gap.", "check_against_measurements": {"summary": "Barriers for holes were compared with 18 photoemission values from three groups, mostly of simple oxides on GaN. A change of insulator within one group's values was 0.63 eV off, against 1.03 eV for predicting no change, but among the metal oxides alone it was hardly better than predicting no change. Barriers for electrons failed the same check (1.6 eV off, no better than no change), and oxynitrides, the interface's own dipole and the other properties are unchecked.", "properties": {"barrier for holes": {"bar": "missed, with an error in a change of 0.63 eV, where 0.5 was allowed and predicting no change gives 1.03", "least_change_taken_as_resolved": "0.65 eV"}}, "failed": {"barrier for electrons": "an error in a change of 1.63 eV, against a bar of 0.50 and 1.60 for predicting no change"}}, "known_limit": "Against 12 measured cases on GaN and SiC, ten of this method's conduction edges were within about 0.8 eV, as often high as low. MgO's was about 3 eV too low, and that of an oxide of Al and Ti 1.5 eV too high. So a change in the barrier for electrons between insulators was no better than predicting none.", "caveats": ["By our own rule, a cell is partly crystallised if its cations' strongest Bragg peak is over half a perfect crystal's. Glassy ones have 0.15 to 0.4 of it, and some lie between.", "The hybrid's gaps of these glasses can miss those of real films by about 2 eV either way. Silica's is 9.9 eV against a measured 8.9 (Afanas'ev and Stesmans, 2000), and MgO's barriers on GaN are 2.3 eV for holes and 0.1 for electrons, against a measured 1.2 and 2.8 (Supardan and colleagues, 2019)."], "against_photoemission": "This very pair wasn't compared. In the check's Ta₂O₅ on GaN, the insulator's conduction edge over the channel's valence edge is 0.78 eV above one group's measured value, and the barrier for holes is 0.44 eV above one group's measured value. This design may miss by another amount.", "quench_ps": 13.8, "partly_crystallised": false, "strongest_bragg_peak_of_the_cations": 0.288, "barriers_ev": {"electrons": 1.155, "holes": 1.13}, "r2scan_gap_at_one_k_point_ev": 2.202, "largest_force_left_ev_angstrom": 0.058, "structure_from_learned_potential": {"lattice_angstrom": [[9.567, 5.524, 0.0], [-9.567, 5.524, 0.0], [0.0, 0.0, 46.051]], "sites_fractional": [["Ga", 0.0027, 0.5072, 0.6089], ["Ga", 0.1739, 0.8391, 0.6085], ["Ga", 0.0005, 0.9954, 0.6088], ["Ga", 0.1657, 0.3303, 0.6106], ["Ga", 0.3357, 0.6734, 0.6092], ["Ga", 0.3329, 0.165, 0.6103], ["Ga", 0.503, 0.5024, 0.6027], ["Ga", 0.6639, 0.8329, 0.6085], ["Ga", 0.5024, 0.0043, 0.6079], ["Ga", 0.672, 0.3399, 0.6101], ["Ga", 0.8402, 0.6723, 0.6084], ["Ga", 0.8359, 0.165, 0.6103], ["N", 0.169, 0.6699, 0.5942], ["N", 0.3372, 0.0051, 0.5938], ["N", 0.1671, 0.1661, 0.5956], ["N", 0.3331, 0.5005, 0.5969], ["N", 0.5002, 0.8368, 0.5943], ["N", 0.5008, 0.3334, 0.596], ["N", 0.6702, 0.668, 0.5946], ["N", 0.8332, 0.9972, 0.5953], ["N", 0.6734, 0.1729, 0.5963], ["N", 0.8354, 0.5039, 0.5944], ["N", 0.0059, 0.8353, 0.5943], ["N", 0.0021, 0.3363, 0.5968], ["Ga", 0.1665, 0.6673, 0.5527], ["Ga", 0.3334, 0.0003, 0.5525], ["Ga", 0.1669, 0.1663, 0.5533], ["Ga", 0.3313, 0.4999, 0.5528], ["Ga", 0.4996, 0.8339, 0.5525], ["Ga", 0.5, 0.3312, 0.5526], ["Ga", 0.6689, 0.6684, 0.552], ["Ga", 0.8335, 0.9998, 0.553], ["Ga", 0.668, 0.1677, 0.5534], ["Ga", 0.8338, 0.5005, 0.5527], ["Ga", 0.0014, 0.8338, 0.5525], ["Ga", 0.0, 0.3339, 0.5537], ["N", 0.0, 0.5, 0.539], ["N", 0.1667, 0.8333, 0.539], ["N", 0.0, 0.0, 0.539], ["N", 0.1667, 0.3333, 0.539], ["N", 0.3333, 0.6667, 0.539], ["N", 0.3333, 0.1667, 0.539], ["N", 0.5, 0.5, 0.539], ["N", 0.6667, 0.8333, 0.539], ["N", 0.5, 0.0, 0.539], ["N", 0.6667, 0.3333, 0.539], ["N", 0.8333, 0.6667, 0.539], ["N", 0.8333, 0.1667, 0.539], ["Ga", 0.0, 0.5, 0.4965], ["Ga", 0.1667, 0.8333, 0.4965], ["Ga", 0.0, 0.0, 0.4965], ["Ga", 0.1667, 0.3333, 0.4965], ["Ga", 0.3333, 0.6667, 0.4965], ["Ga", 0.3333, 0.1667, 0.4965], ["Ga", 0.5, 0.5, 0.4965], ["Ga", 0.6667, 0.8333, 0.4965], ["Ga", 0.5, 0.0, 0.4965], ["Ga", 0.6667, 0.3333, 0.4965], ["Ga", 0.8333, 0.6667, 0.4965], ["Ga", 0.8333, 0.1667, 0.4965], ["N", 0.1667, 0.6667, 0.4826], ["N", 0.3333, 1.0, 0.4826], ["N", 0.1667, 0.1667, 0.4826], ["N", 0.3333, 0.5, 0.4826], ["N", 0.5, 0.8333, 0.4826], ["N", 0.5, 0.3333, 0.4826], ["N", 0.6667, 0.6667, 0.4826], ["N", 0.8333, 1.0, 0.4826], ["N", 0.6667, 0.1667, 0.4826], ["N", 0.8333, 0.5, 0.4826], ["N", 0.0, 0.8333, 0.4826], ["N", 1.0, 0.3333, 0.4826], ["Ga", 0.1667, 0.6667, 0.4401], ["Ga", 0.3333, 1.0, 0.4401], ["Ga", 0.1667, 0.1667, 0.4401], ["Ga", 0.3333, 0.5, 0.4401], ["Ga", 0.5, 0.8333, 0.4401], ["Ga", 0.5, 0.3333, 0.4401], ["Ga", 0.6667, 0.6667, 0.4401], ["Ga", 0.8333, 1.0, 0.4401], ["Ga", 0.6667, 0.1667, 0.4401], ["Ga", 0.8333, 0.5, 0.4401], ["Ga", 0.0, 0.8333, 0.4401], ["Ga", 1.0, 0.3333, 0.4401], ["N", 0.0, 0.5, 0.4262], ["N", 0.1667, 0.8333, 0.4262], ["N", 0.0, 0.0, 0.4262], ["N", 0.1667, 0.3333, 0.4262], ["N", 0.3333, 0.6667, 0.4262], ["N", 0.3333, 0.1667, 0.4262], ["N", 0.5, 0.5, 0.4262], ["N", 0.6667, 0.8333, 0.4262], ["N", 0.5, 0.0, 0.4262], ["N", 0.6667, 0.3333, 0.4262], ["N", 0.8333, 0.6667, 0.4262], ["N", 0.8333, 0.1667, 0.4262], ["Ga", 0.0, 0.5, 0.3837], ["Ga", 0.1667, 0.8333, 0.3837], ["Ga", 0.0, 0.0, 0.3837], ["Ga", 0.1667, 0.3333, 0.3837], ["Ga", 0.3333, 0.6667, 0.3837], ["Ga", 0.3333, 0.1667, 0.3837], ["Ga", 0.5, 0.5, 0.3837], ["Ga", 0.6667, 0.8333, 0.3837], ["Ga", 0.5, 0.0, 0.3837], ["Ga", 0.6667, 0.3333, 0.3837], ["Ga", 0.8333, 0.6667, 0.3837], ["Ga", 0.8333, 0.1667, 0.3837], ["N", 0.1667, 0.6667, 0.3698], ["N", 0.3333, 1.0, 0.3698], ["N", 0.1667, 0.1667, 0.3698], ["N", 0.3333, 0.5, 0.3698], ["N", 0.5, 0.8333, 0.3698], ["N", 0.5, 0.3333, 0.3698], ["N", 0.6667, 0.6667, 0.3698], ["N", 0.8333, 1.0, 0.3698], ["N", 0.6667, 0.1667, 0.3698], ["N", 0.8333, 0.5, 0.3698], ["N", 0.0, 0.8333, 0.3698], ["N", 1.0, 0.3333, 0.3698], ["H", 0.3333, 1.0, 0.3476], ["H", 0.1667, 0.1667, 0.3476], ["H", 0.3333, 0.5, 0.3476], ["H", 0.5, 0.8333, 0.3476], ["H", 0.6667, 0.6667, 0.3476], ["H", 0.6667, 0.1667, 0.3476], ["H", 0.8333, 0.5, 0.3476], ["H", 0.0, 0.8333, 0.3476], ["H", 1.0, 0.3333, 0.3476], ["Ga", 0.0008, 0.4996, 0.999], ["Ga", 0.1635, 0.8332, 0.0029], ["Ga", 0.9967, 0.0038, 0.0023], ["Ga", 0.1638, 0.3348, 0.9995], ["Ga", 0.3301, 0.6671, 0.0015], ["Ga", 0.3287, 0.1646, 0.9993], ["Ga", 0.4938, 0.5004, 0.0002], ["Ga", 0.6604, 0.8314, 0.0006], ["Ga", 0.498, 0.0002, 0.001], ["Ga", 0.6613, 0.3335, 0.9994], ["Ga", 0.8319, 0.6695, 0.9988], ["Ga", 0.8266, 0.1685, 0.9982], ["N", 0.163, 0.6659, 0.0152], ["N", 0.3315, 0.0005, 0.0142], ["N", 0.1653, 0.1692, 0.014], ["N", 0.3282, 0.5006, 0.0147], ["N", 0.4959, 0.8337, 0.0152], ["N", 0.4945, 0.333, 0.0133], ["N", 0.6643, 0.6654, 0.0134], ["N", 0.8269, 0.0016, 0.0134], ["N", 0.6623, 0.1682, 0.0144], ["N", 0.8322, 0.5014, 0.0119], ["N", 0.9965, 0.8352, 0.0145], ["N", 0.9956, 0.3312, 0.0131], ["Ga", 0.1662, 0.6659, 0.0568], ["Ga", 0.3338, 0.0006, 0.0565], ["Ga", 0.1673, 0.1677, 0.0563], ["Ga", 0.3326, 0.5, 0.0565], ["Ga", 0.4995, 0.8335, 0.0568], ["Ga", 0.4994, 0.3331, 0.0559], ["Ga", 0.6665, 0.6664, 0.056], ["Ga", 0.8319, 0.0007, 0.0561], ["Ga", 0.6666, 0.167, 0.0562], ["Ga", 0.8335, 0.5003, 0.0553], ["Ga", 0.9991, 0.8331, 0.0567], ["Ga", 0.9994, 0.3328, 0.0557], ["N", 0.0, 0.5, 0.0703], ["N", 0.1667, 0.8333, 0.0703], ["N", 0.0, 0.0, 0.0703], ["N", 0.1667, 0.3333, 0.0703], ["N", 0.3333, 0.6667, 0.0703], ["N", 0.3333, 0.1667, 0.0703], ["N", 0.5, 0.5, 0.0703], ["N", 0.6667, 0.8333, 0.0703], ["N", 0.5, 0.0, 0.0703], ["N", 0.6667, 0.3333, 0.0703], ["N", 0.8333, 0.6667, 0.0703], ["N", 0.8333, 0.1667, 0.0703], ["Ga", 0.0, 0.5, 0.1128], ["Ga", 0.1667, 0.8333, 0.1128], ["Ga", 0.0, 0.0, 0.1128], ["Ga", 0.1667, 0.3333, 0.1128], ["Ga", 0.3333, 0.6667, 0.1128], ["Ga", 0.3333, 0.1667, 0.1128], ["Ga", 0.5, 0.5, 0.1128], ["Ga", 0.6667, 0.8333, 0.1128], ["Ga", 0.5, 0.0, 0.1128], ["Ga", 0.6667, 0.3333, 0.1128], ["Ga", 0.8333, 0.6667, 0.1128], ["Ga", 0.8333, 0.1667, 0.1128], ["N", 0.1667, 0.6667, 0.1267], ["N", 0.3333, 1.0, 0.1267], ["N", 0.1667, 0.1667, 0.1267], ["N", 0.3333, 0.5, 0.1267], ["N", 0.5, 0.8333, 0.1267], ["N", 0.5, 0.3333, 0.1267], ["N", 0.6667, 0.6667, 0.1267], ["N", 0.8333, 1.0, 0.1267], ["N", 0.6667, 0.1667, 0.1267], ["N", 0.8333, 0.5, 0.1267], ["N", 0.0, 0.8333, 0.1267], ["N", 1.0, 0.3333, 0.1267], ["Ga", 0.1667, 0.6667, 0.1692], ["Ga", 0.3333, 1.0, 0.1692], ["Ga", 0.1667, 0.1667, 0.1692], ["Ga", 0.3333, 0.5, 0.1692], ["Ga", 0.5, 0.8333, 0.1692], ["Ga", 0.5, 0.3333, 0.1692], ["Ga", 0.6667, 0.6667, 0.1692], ["Ga", 0.8333, 1.0, 0.1692], ["Ga", 0.6667, 0.1667, 0.1692], ["Ga", 0.8333, 0.5, 0.1692], ["Ga", 0.0, 0.8333, 0.1692], ["Ga", 1.0, 0.3333, 0.1692], ["N", 0.0, 0.5, 0.1831], ["N", 0.1667, 0.8333, 0.1831], ["N", 0.0, 0.0, 0.1831], ["N", 0.1667, 0.3333, 0.1831], ["N", 0.3333, 0.6667, 0.1831], ["N", 0.3333, 0.1667, 0.1831], ["N", 0.5, 0.5, 0.1831], ["N", 0.6667, 0.8333, 0.1831], ["N", 0.5, 0.0, 0.1831], ["N", 0.6667, 0.3333, 0.1831], ["N", 0.8333, 0.6667, 0.1831], ["N", 0.8333, 0.1667, 0.1831], ["Ga", 0.0, 0.5, 0.2256], ["Ga", 0.1667, 0.8333, 0.2256], ["Ga", 0.0, 0.0, 0.2256], ["Ga", 0.1667, 0.3333, 0.2256], ["Ga", 0.3333, 0.6667, 0.2256], ["Ga", 0.3333, 0.1667, 0.2256], ["Ga", 0.5, 0.5, 0.2256], ["Ga", 0.6667, 0.8333, 0.2256], ["Ga", 0.5, 0.0, 0.2256], ["Ga", 0.6667, 0.3333, 0.2256], ["Ga", 0.8333, 0.6667, 0.2256], ["Ga", 0.8333, 0.1667, 0.2256], ["N", 0.1667, 0.6667, 0.2395], ["N", 0.3333, 1.0, 0.2395], ["N", 0.1667, 0.1667, 0.2395], ["N", 0.3333, 0.5, 0.2395], ["N", 0.5, 0.8333, 0.2395], ["N", 0.5, 0.3333, 0.2395], ["N", 0.6667, 0.6667, 0.2395], ["N", 0.8333, 1.0, 0.2395], ["N", 0.6667, 0.1667, 0.2395], ["N", 0.8333, 0.5, 0.2395], ["N", 0.0, 0.8333, 0.2395], ["N", 1.0, 0.3333, 0.2395], ["H", 0.3333, 1.0, 0.2616], ["H", 0.1667, 0.1667, 0.2616], ["H", 0.3333, 0.5, 0.2616], ["H", 0.5, 0.8333, 0.2616], ["H", 0.6667, 0.6667, 0.2616], ["H", 0.6667, 0.1667, 0.2616], ["H", 0.8333, 0.5, 0.2616], ["H", 0.0, 0.8333, 0.2616], ["H", 1.0, 0.3333, 0.2616], ["O", 0.9705, 0.5881, 0.7967], ["O", 0.7985, 0.1878, 0.9595], ["O", 0.3719, 0.7385, 0.8458], ["O", 0.3068, 0.8541, 0.6973], ["Ta", 0.294, 0.1004, 0.9203], ["O", 0.7379, 0.2702, 0.8998], ["Ta", 0.4728, 0.13, 0.8005], ["Ti", 0.0045, 0.397, 0.7193], ["O", 0.1459, 0.2853, 0.65], ["O", 0.0556, 0.8897, 0.7759], ["O", 0.643, 0.0123, 0.7513], ["Ta", 0.9355, 0.8294, 0.6829], ["O", 0.0006, 0.5493, 0.6477], ["O", 0.9921, 0.2377, 0.7045], ["O", 0.4385, 0.5548, 0.8579], ["O", 0.5311, 0.2804, 0.7745], ["Ta", 0.9605, 0.6931, 0.7639], ["O", 0.1013, 0.5914, 0.864], ["O", 0.0647, 0.6309, 0.7455], ["Ti", 0.4393, 0.2163, 0.7385], ["O", 0.4136, 0.0358, 0.7585], ["Ta", 0.4645, 0.9459, 0.7279], ["O", 0.035, 0.8016, 0.8491], ["O", 0.2657, 0.0696, 0.8738], ["O", 0.9, 0.1146, 0.8721], ["O", 0.8298, 0.045, 0.8074], ["Ta", 0.4941, 0.8361, 0.9374], ["O", 0.6754, 0.8246, 0.8553], ["O", 0.0184, 0.7054, 0.6867], ["O", 0.7649, 0.6245, 0.697], ["Ta", 0.3243, 0.4244, 0.9327], ["O", 0.1804, 0.346, 0.9596], ["O", 0.4567, 0.1122, 0.7066], ["O", 0.7708, 0.5876, 0.7559], ["Ti", 0.342, 0.6023, 0.7617], ["O", 0.2849, 0.0483, 0.8116], ["O", 0.2757, 0.2572, 0.9125], ["O", 0.5628, 0.2276, 0.8345], ["O", 0.8267, 0.8869, 0.9092], ["Ta", 0.7364, 0.9395, 0.771], ["O", 0.2079, 0.8638, 0.6481], ["O", 0.1116, 0.9318, 0.917], ["O", 0.3033, 0.1282, 0.96], ["O", 0.8579, 0.1358, 0.6491], ["O", 0.7785, 0.6524, 0.8789], ["Ta", 0.9445, 0.6304, 0.8716], ["Ta", 0.1539, 0.6861, 0.9385], ["O", 0.0704, 0.0324, 0.6991], ["Ta", 0.5928, 0.631, 0.883], ["O", 0.5098, 0.9983, 0.96], ["Ta", 0.6176, 0.5852, 0.7329], ["Ta", 0.1837, 0.6913, 0.6738], ["O", 0.0471, 0.5232, 0.96], ["O", 0.5506, 0.757, 0.9045], ["O", 0.5386, 0.6503, 0.7037], ["O", 0.5203, 0.9914, 0.807], ["Ti", 0.6173, 0.8118, 0.6833], ["O", 0.3914, 0.7655, 0.7432], ["Ta", 0.248, 0.546, 0.8649], ["Ta", 0.1578, 0.9945, 0.8426], ["O", 0.8368, 0.259, 0.8378], ["Ta", 0.8361, 0.5239, 0.6737], ["O", 0.8618, 0.4105, 0.6994], ["Ta", 0.9654, 0.1966, 0.831], ["Ta", 0.6566, 0.1865, 0.9362], ["O", 0.4605, 0.4962, 0.9614], ["Ta", 0.0663, 0.0091, 0.7432], ["O", 0.6171, 0.8151, 0.9618], ["O", 0.6056, 0.7802, 0.6454], ["O", 0.1411, 0.3688, 0.8513], ["O", 0.6389, 0.3138, 0.9598], ["O", 0.7138, 0.7904, 0.7487], ["O", 0.3404, 0.1519, 0.6497], ["O", 0.9833, 0.006, 0.9621], ["O", 0.3296, 0.6906, 0.961], ["O", 0.578, 0.9411, 0.6972], ["O", 0.0404, 0.3261, 0.8], ["Ta", 0.7368, 0.9694, 0.8856], ["O", 0.1502, 0.8153, 0.9626], ["O", 0.4711, 0.5455, 0.7597], ["O", 0.6991, 0.3977, 0.6483], ["O", 0.806, 0.893, 0.6896], ["O", 0.6229, 0.021, 0.8601], ["O", 0.9984, 0.9793, 0.6492], ["O", 0.6481, 0.0086, 0.9171], ["O", 0.3015, 0.6698, 0.6478], ["Ti", 0.712, 0.2704, 0.8598], ["O", 0.5306, 0.3913, 0.7226], ["O", 0.9349, 0.0521, 0.755], ["O", 0.9714, 0.8204, 0.7267], ["O", 0.811, 0.4608, 0.8563], ["O", 0.0051, 0.6518, 0.9109], ["O", 0.8473, 0.7053, 0.9589], ["O", 0.5107, 0.4913, 0.9089], ["O", 0.2533, 0.1589, 0.7446], ["O", 0.0694, 0.0917, 0.8341], ["O", 0.9113, 0.3591, 0.7542], ["Ta", 0.0531, 0.4823, 0.7804], ["O", 0.2614, 0.5208, 0.9059], ["O", 0.591, 0.8045, 0.7971], ["Ti", 0.371, 0.0264, 0.6682], ["Ta", 0.5447, 0.8664, 0.832], ["O", 0.1444, 0.5387, 0.6964], ["O", 0.2482, 0.6041, 0.7936], ["O", 0.502, 0.0252, 0.6471], ["O", 0.1722, 0.4655, 0.7476], ["Ta", 0.9393, 0.8662, 0.9364], ["Ta", 0.0035, 0.1449, 0.6711], ["O", 0.8565, 0.7025, 0.6478], ["O", 0.4697, 0.1255, 0.9152], ["O", 0.3212, 0.7977, 0.9156]]}, "structure_after_r2scan": {"lattice_angstrom": [[9.567, 5.524, 0.0], [-9.567, 5.524, 0.0], [0.0, 0.0, 46.051]], "sites_fractional": [["Ga", 0.0037, 0.5054, 0.6089], ["Ga", 0.1747, 0.8378, 0.6091], ["Ga", 0.001, 0.9939, 0.6088], ["Ga", 0.1673, 0.3292, 0.6106], ["Ga", 0.3366, 0.6719, 0.6094], ["Ga", 0.3338, 0.1638, 0.6107], ["Ga", 0.5047, 0.5028, 0.6037], ["Ga", 0.6642, 0.8302, 0.6086], ["Ga", 0.5034, 0.0031, 0.6083], ["Ga", 0.673, 0.339, 0.6102], ["Ga", 0.8413, 0.6709, 0.6086], ["Ga", 0.8376, 0.1636, 0.6107], ["N", 0.17, 0.6692, 0.5945], ["N", 0.3382, 0.0038, 0.5941], ["N", 0.1681, 0.1647, 0.5957], ["N", 0.3343, 0.4996, 0.5968], ["N", 0.5014, 0.8357, 0.5945], ["N", 0.5015, 0.3329, 0.5963], ["N", 0.6721, 0.6668, 0.5944], ["N", 0.8336, 0.9957, 0.5955], ["N", 0.6746, 0.1717, 0.5966], ["N", 0.8367, 0.503, 0.5945], ["N", 0.0071, 0.8342, 0.5944], ["N", 0.0032, 0.3348, 0.5968], ["Ga", 0.1667, 0.6675, 0.5528], ["Ga", 0.3335, 0.0001, 0.5527], ["Ga", 0.1671, 0.1661, 0.5534], ["Ga", 0.3317, 0.4999, 0.5529], ["Ga", 0.4998, 0.8339, 0.5527], ["Ga", 0.5, 0.3313, 0.5529], ["Ga", 0.6689, 0.668, 0.552], ["Ga", 0.8335, 0.9996, 0.5531], ["Ga", 0.6682, 0.1675, 0.5536], ["Ga", 0.834, 0.5006, 0.5528], ["Ga", 0.0016, 0.8337, 0.5526], ["Ga", 0.0001, 0.3335, 0.5537], ["N", 0.0, 0.5, 0.539], ["N", 0.1667, 0.8333, 0.539], ["N", 0.0, 0.0, 0.539], ["N", 0.1667, 0.3333, 0.539], ["N", 0.3333, 0.6667, 0.539], ["N", 0.3333, 0.1667, 0.539], ["N", 0.5, 0.5, 0.539], ["N", 0.6667, 0.8333, 0.539], ["N", 0.5, 0.0, 0.539], ["N", 0.6667, 0.3333, 0.539], ["N", 0.8333, 0.6667, 0.539], ["N", 0.8333, 0.1667, 0.539], ["Ga", 0.0, 0.5, 0.4965], ["Ga", 0.1667, 0.8333, 0.4965], ["Ga", 0.0, 0.0, 0.4965], ["Ga", 0.1667, 0.3333, 0.4965], ["Ga", 0.3333, 0.6667, 0.4965], ["Ga", 0.3333, 0.1667, 0.4965], ["Ga", 0.5, 0.5, 0.4965], ["Ga", 0.6667, 0.8333, 0.4965], ["Ga", 0.5, 0.0, 0.4965], ["Ga", 0.6667, 0.3333, 0.4965], ["Ga", 0.8333, 0.6667, 0.4965], ["Ga", 0.8333, 0.1667, 0.4965], ["N", 0.1667, 0.6667, 0.4826], ["N", 0.3333, 1.0, 0.4826], ["N", 0.1667, 0.1667, 0.4826], ["N", 0.3333, 0.5, 0.4826], ["N", 0.5, 0.8333, 0.4826], ["N", 0.5, 0.3333, 0.4826], ["N", 0.6667, 0.6667, 0.4826], ["N", 0.8333, 1.0, 0.4826], ["N", 0.6667, 0.1667, 0.4826], ["N", 0.8333, 0.5, 0.4826], ["N", 0.0, 0.8333, 0.4826], ["N", 1.0, 0.3333, 0.4826], ["Ga", 0.1667, 0.6667, 0.4401], ["Ga", 0.3333, 1.0, 0.4401], ["Ga", 0.1667, 0.1667, 0.4401], ["Ga", 0.3333, 0.5, 0.4401], ["Ga", 0.5, 0.8333, 0.4401], ["Ga", 0.5, 0.3333, 0.4401], ["Ga", 0.6667, 0.6667, 0.4401], ["Ga", 0.8333, 1.0, 0.4401], ["Ga", 0.6667, 0.1667, 0.4401], ["Ga", 0.8333, 0.5, 0.4401], ["Ga", 0.0, 0.8333, 0.4401], ["Ga", 1.0, 0.3333, 0.4401], ["N", 0.0, 0.5, 0.4262], ["N", 0.1667, 0.8333, 0.4262], ["N", 0.0, 0.0, 0.4262], ["N", 0.1667, 0.3333, 0.4262], ["N", 0.3333, 0.6667, 0.4262], ["N", 0.3333, 0.1667, 0.4262], ["N", 0.5, 0.5, 0.4262], ["N", 0.6667, 0.8333, 0.4262], ["N", 0.5, 0.0, 0.4262], ["N", 0.6667, 0.3333, 0.4262], ["N", 0.8333, 0.6667, 0.4262], ["N", 0.8333, 0.1667, 0.4262], ["Ga", 0.0, 0.5, 0.3837], ["Ga", 0.1667, 0.8333, 0.3837], ["Ga", 0.0, 0.0, 0.3837], ["Ga", 0.1667, 0.3333, 0.3837], ["Ga", 0.3333, 0.6667, 0.3837], ["Ga", 0.3333, 0.1667, 0.3837], ["Ga", 0.5, 0.5, 0.3837], ["Ga", 0.6667, 0.8333, 0.3837], ["Ga", 0.5, 0.0, 0.3837], ["Ga", 0.6667, 0.3333, 0.3837], ["Ga", 0.8333, 0.6667, 0.3837], ["Ga", 0.8333, 0.1667, 0.3837], ["N", 0.1667, 0.6667, 0.3698], ["N", 0.3333, 1.0, 0.3698], ["N", 0.1667, 0.1667, 0.3698], ["N", 0.3333, 0.5, 0.3698], ["N", 0.5, 0.8333, 0.3698], ["N", 0.5, 0.3333, 0.3698], ["N", 0.6667, 0.6667, 0.3698], ["N", 0.8333, 1.0, 0.3698], ["N", 0.6667, 0.1667, 0.3698], ["N", 0.8333, 0.5, 0.3698], ["N", 0.0, 0.8333, 0.3698], ["N", 1.0, 0.3333, 0.3698], ["H", 0.3333, 1.0, 0.3476], ["H", 0.1667, 0.1667, 0.3476], ["H", 0.3333, 0.5, 0.3476], ["H", 0.5, 0.8333, 0.3476], ["H", 0.6667, 0.6667, 0.3476], ["H", 0.6667, 0.1667, 0.3476], ["H", 0.8333, 0.5, 0.3476], ["H", 0.0, 0.8333, 0.3476], ["H", 1.0, 0.3333, 0.3476], ["Ga", 0.0016, 0.4989, 0.9989], ["Ga", 0.1628, 0.8317, 0.0029], ["Ga", 0.9968, 0.0001, 0.0012], ["Ga", 0.1648, 0.3335, 0.9994], ["Ga", 0.3307, 0.6675, 0.0016], ["Ga", 0.3299, 0.1639, 0.999], ["Ga", 0.4943, 0.4994, 0.0007], ["Ga", 0.6602, 0.8294, 0.0008], ["Ga", 0.4997, 0.9997, 0.001], ["Ga", 0.6624, 0.3323, 0.9995], ["Ga", 0.8315, 0.6667, 0.9995], ["Ga", 0.8285, 0.1682, 0.9986], ["N", 0.1633, 0.6653, 0.0151], ["N", 0.3319, 0.9992, 0.0138], ["N", 0.165, 0.1666, 0.0135], ["N", 0.3283, 0.5003, 0.0147], ["N", 0.4967, 0.8334, 0.0153], ["N", 0.4955, 0.3318, 0.0134], ["N", 0.6644, 0.6642, 0.0138], ["N", 0.8283, 0.0, 0.013], ["N", 0.6635, 0.1673, 0.0145], ["N", 0.8331, 0.4993, 0.0123], ["N", 0.9965, 0.8332, 0.0148], ["N", 0.9975, 0.3314, 0.0132], ["Ga", 0.1661, 0.6659, 0.0568], ["Ga", 0.3339, 0.0005, 0.0563], ["Ga", 0.167, 0.1672, 0.056], ["Ga", 0.3324, 0.4999, 0.0565], ["Ga", 0.4995, 0.8335, 0.0569], ["Ga", 0.4994, 0.3329, 0.0559], ["Ga", 0.6665, 0.6662, 0.0562], ["Ga", 0.8323, 0.0005, 0.0558], ["Ga", 0.6666, 0.1669, 0.0563], ["Ga", 0.8336, 0.4999, 0.0555], ["Ga", 0.999, 0.8331, 0.0568], ["Ga", 0.9998, 0.3331, 0.0557], ["N", 0.0, 0.5, 0.0703], ["N", 0.1667, 0.8333, 0.0703], ["N", 0.0, 0.0, 0.0703], ["N", 0.1667, 0.3333, 0.0703], ["N", 0.3333, 0.6667, 0.0703], ["N", 0.3333, 0.1667, 0.0703], ["N", 0.5, 0.5, 0.0703], ["N", 0.6667, 0.8333, 0.0703], ["N", 0.5, 0.0, 0.0703], ["N", 0.6667, 0.3333, 0.0703], ["N", 0.8333, 0.6667, 0.0703], ["N", 0.8333, 0.1667, 0.0703], ["Ga", 0.0, 0.5, 0.1128], ["Ga", 0.1667, 0.8333, 0.1128], ["Ga", 0.0, 0.0, 0.1128], ["Ga", 0.1667, 0.3333, 0.1128], ["Ga", 0.3333, 0.6667, 0.1128], ["Ga", 0.3333, 0.1667, 0.1128], ["Ga", 0.5, 0.5, 0.1128], ["Ga", 0.6667, 0.8333, 0.1128], ["Ga", 0.5, 0.0, 0.1128], ["Ga", 0.6667, 0.3333, 0.1128], ["Ga", 0.8333, 0.6667, 0.1128], ["Ga", 0.8333, 0.1667, 0.1128], ["N", 0.1667, 0.6667, 0.1267], ["N", 0.3333, 1.0, 0.1267], ["N", 0.1667, 0.1667, 0.1267], ["N", 0.3333, 0.5, 0.1267], ["N", 0.5, 0.8333, 0.1267], ["N", 0.5, 0.3333, 0.1267], ["N", 0.6667, 0.6667, 0.1267], ["N", 0.8333, 1.0, 0.1267], ["N", 0.6667, 0.1667, 0.1267], ["N", 0.8333, 0.5, 0.1267], ["N", 0.0, 0.8333, 0.1267], ["N", 1.0, 0.3333, 0.1267], ["Ga", 0.1667, 0.6667, 0.1692], ["Ga", 0.3333, 1.0, 0.1692], ["Ga", 0.1667, 0.1667, 0.1692], ["Ga", 0.3333, 0.5, 0.1692], ["Ga", 0.5, 0.8333, 0.1692], ["Ga", 0.5, 0.3333, 0.1692], ["Ga", 0.6667, 0.6667, 0.1692], ["Ga", 0.8333, 1.0, 0.1692], ["Ga", 0.6667, 0.1667, 0.1692], ["Ga", 0.8333, 0.5, 0.1692], ["Ga", 0.0, 0.8333, 0.1692], ["Ga", 1.0, 0.3333, 0.1692], ["N", 0.0, 0.5, 0.1831], ["N", 0.1667, 0.8333, 0.1831], ["N", 0.0, 0.0, 0.1831], ["N", 0.1667, 0.3333, 0.1831], ["N", 0.3333, 0.6667, 0.1831], ["N", 0.3333, 0.1667, 0.1831], ["N", 0.5, 0.5, 0.1831], ["N", 0.6667, 0.8333, 0.1831], ["N", 0.5, 0.0, 0.1831], ["N", 0.6667, 0.3333, 0.1831], ["N", 0.8333, 0.6667, 0.1831], ["N", 0.8333, 0.1667, 0.1831], ["Ga", 0.0, 0.5, 0.2256], ["Ga", 0.1667, 0.8333, 0.2256], ["Ga", 0.0, 0.0, 0.2256], ["Ga", 0.1667, 0.3333, 0.2256], ["Ga", 0.3333, 0.6667, 0.2256], ["Ga", 0.3333, 0.1667, 0.2256], ["Ga", 0.5, 0.5, 0.2256], ["Ga", 0.6667, 0.8333, 0.2256], ["Ga", 0.5, 0.0, 0.2256], ["Ga", 0.6667, 0.3333, 0.2256], ["Ga", 0.8333, 0.6667, 0.2256], ["Ga", 0.8333, 0.1667, 0.2256], ["N", 0.1667, 0.6667, 0.2395], ["N", 0.3333, 1.0, 0.2395], ["N", 0.1667, 0.1667, 0.2395], ["N", 0.3333, 0.5, 0.2395], ["N", 0.5, 0.8333, 0.2395], ["N", 0.5, 0.3333, 0.2395], ["N", 0.6667, 0.6667, 0.2395], ["N", 0.8333, 1.0, 0.2395], ["N", 0.6667, 0.1667, 0.2395], ["N", 0.8333, 0.5, 0.2395], ["N", 0.0, 0.8333, 0.2395], ["N", 1.0, 0.3333, 0.2395], ["H", 0.3333, 1.0, 0.2616], ["H", 0.1667, 0.1667, 0.2616], ["H", 0.3333, 0.5, 0.2616], ["H", 0.5, 0.8333, 0.2616], ["H", 0.6667, 0.6667, 0.2616], ["H", 0.6667, 0.1667, 0.2616], ["H", 0.8333, 0.5, 0.2616], ["H", 0.0, 0.8333, 0.2616], ["H", 1.0, 0.3333, 0.2616], ["O", 0.9798, 0.5822, 0.7965], ["O", 0.8058, 0.1879, 0.9599], ["O", 0.3741, 0.7338, 0.8456], ["O", 0.3091, 0.8459, 0.6977], ["Ta", 0.3039, 0.1024, 0.9197], ["O", 0.7501, 0.2728, 0.9002], ["Ta", 0.4844, 0.1226, 0.8014], ["Ti", 0.0071, 0.3886, 0.7192], ["O", 0.1532, 0.2859, 0.6502], ["O", 0.0614, 0.8813, 0.7758], ["O", 0.6499, 0.9989, 0.7509], ["Ta", 0.9408, 0.824, 0.6829], ["O", 0.0029, 0.5417, 0.6479], ["O", 0.9973, 0.2294, 0.7049], ["O", 0.4394, 0.5484, 0.8595], ["O", 0.5328, 0.2728, 0.7757], ["Ta", 0.967, 0.6851, 0.7636], ["O", 0.1086, 0.5964, 0.8694], ["O", 0.0697, 0.6209, 0.7451], ["Ti", 0.4469, 0.207, 0.7394], ["O", 0.4309, 0.0307, 0.759], ["Ta", 0.472, 0.9368, 0.7276], ["O", 0.0377, 0.8012, 0.8501], ["O", 0.2797, 0.0702, 0.8733], ["O", 0.9099, 0.1007, 0.8724], ["O", 0.8411, 0.0374, 0.8083], ["Ta", 0.4971, 0.8361, 0.9373], ["O", 0.6813, 0.8145, 0.8561], ["O", 0.0198, 0.6956, 0.6872], ["O", 0.7692, 0.6152, 0.6975], ["Ta", 0.3246, 0.4177, 0.933], ["O", 0.1786, 0.3385, 0.9595], ["O", 0.46, 0.1011, 0.7068], ["O", 0.7764, 0.5767, 0.7563], ["Ti", 0.3458, 0.5904, 0.7605], ["O", 0.2959, 0.0286, 0.8122], ["O", 0.2794, 0.2557, 0.9114], ["O", 0.5691, 0.2221, 0.8356], ["O", 0.8294, 0.8669, 0.9096], ["Ta", 0.7441, 0.9298, 0.7715], ["O", 0.2054, 0.8587, 0.6488], ["O", 0.1269, 0.9364, 0.9166], ["O", 0.3123, 0.1333, 0.9595], ["O", 0.8648, 0.1354, 0.6494], ["O", 0.7745, 0.6363, 0.8781], ["Ta", 0.9488, 0.631, 0.8722], ["Ta", 0.1544, 0.6858, 0.9381], ["O", 0.0728, 0.0258, 0.699], ["Ta", 0.5953, 0.6257, 0.884], ["O", 0.5161, 0.9988, 0.9602], ["Ta", 0.624, 0.5754, 0.7334], ["Ta", 0.1856, 0.6841, 0.6743], ["O", 0.049, 0.5235, 0.9597], ["O", 0.5537, 0.7559, 0.9047], ["O", 0.5405, 0.638, 0.7044], ["O", 0.5419, 0.9915, 0.8077], ["Ti", 0.6178, 0.7965, 0.683], ["O", 0.3947, 0.7564, 0.7428], ["Ta", 0.2537, 0.5462, 0.8664], ["Ta", 0.1694, 0.9929, 0.8426], ["O", 0.8395, 0.2445, 0.8396], ["Ta", 0.8383, 0.5152, 0.6739], ["O", 0.8635, 0.4004, 0.6993], ["Ta", 0.9724, 0.1882, 0.8318], ["Ta", 0.6651, 0.1861, 0.9362], ["O", 0.4581, 0.4913, 0.9621], ["Ta", 0.0717, 0.001, 0.7433], ["O", 0.6104, 0.8049, 0.9624], ["O", 0.6065, 0.7658, 0.6449], ["O", 0.1423, 0.3716, 0.8526], ["O", 0.6452, 0.3114, 0.9599], ["O", 0.7221, 0.7805, 0.7495], ["O", 0.3418, 0.1466, 0.6501], ["O", 0.9855, 0.982, 0.9613], ["O", 0.3285, 0.6955, 0.9615], ["O", 0.5825, 0.9283, 0.6968], ["O", 0.0423, 0.3212, 0.801], ["Ta", 0.7444, 0.96, 0.8866], ["O", 0.1437, 0.8114, 0.9624], ["O", 0.4783, 0.5368, 0.7603], ["O", 0.6994, 0.3903, 0.6485], ["O", 0.8054, 0.877, 0.6899], ["O", 0.6286, 0.0078, 0.8617], ["O", 0.0005, 0.9763, 0.6491], ["O", 0.6605, 0.0065, 0.9183], ["O", 0.3067, 0.6693, 0.648], ["Ti", 0.7223, 0.2722, 0.8604], ["O", 0.5383, 0.3816, 0.7231], ["O", 0.9431, 0.046, 0.7559], ["O", 0.9774, 0.8134, 0.7266], ["O", 0.8275, 0.4602, 0.8549], ["O", 0.9962, 0.6664, 0.9129], ["O", 0.8434, 0.6905, 0.9598], ["O", 0.5159, 0.4892, 0.9105], ["O", 0.2606, 0.1475, 0.7449], ["O", 0.0927, 0.1012, 0.8335], ["O", 0.9162, 0.3496, 0.7541], ["Ta", 0.06, 0.4752, 0.7802], ["O", 0.2649, 0.5195, 0.9074], ["O", 0.6026, 0.797, 0.7983], ["Ti", 0.3711, 0.0203, 0.6685], ["Ta", 0.5521, 0.8579, 0.8328], ["O", 0.1495, 0.5317, 0.6963], ["O", 0.2563, 0.595, 0.7928], ["O", 0.5009, 0.0159, 0.6477], ["O", 0.176, 0.4542, 0.747], ["Ta", 0.947, 0.8429, 0.9356], ["Ta", 0.0113, 0.1435, 0.6708], ["O", 0.8612, 0.6963, 0.6481], ["O", 0.48, 0.1242, 0.9152], ["O", 0.3228, 0.7967, 0.9157]]}, "definitions": "The barrier for holes is the channel's valence edge less the insulator's, and that for electrons is the insulator's conduction edge less the channel's. By our own rule, the glass's valence edge passes over one filled level for every 20 anions, which in oxides usually puts it 0.2 to 0.7 eV under the highest, and with nitrogen can put it further. Its conduction edge passes over up to as many empty levels that are spread over fewer than ten atoms.", "run_times": ["r²SCAN and HSE06 on the channel's crystal (4 atoms): 11 s on 16 vCPUs (Intel Xeon).", "melt, quench and vibrations of the glass with PET-MAD, 6 runs (102 atoms): 1,696 to 1,771 s each on 4 vCPUs (AMD EPYC).", "r²SCAN relaxation of the glass in the DFT code, 6 runs (102 atoms): 335 to 1,285 s each on 16 vCPUs (AMD EPYC, Intel Xeon).", "levels of the glass in the DFT code, once with HSE06 and twice with dielectric-dependent PBE0, 6 runs (102 atoms): 290 to 463 s each on 16 vCPUs (AMD EPYC, Intel Xeon).", "melt and quench of the insulator on the channel with PET-MAD, 10 runs (279 atoms): 1,245 to 2,553 s each on 16 vCPUs (AMD EPYC).", "r²SCAN relaxation of the stack in the DFT code, 10 runs (369 atoms): 307 to 922 s each on 16 vCPUs (AMD EPYC, Intel Xeon)."]}